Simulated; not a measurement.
{"formula": "C18H6F6N2O4", "space_group": "P2_1/c", "property": "point defect", "of": {"defect": "N vacancy"}, "method": {"name": "DD-RSH-CAM supercell at one k-point, with the atoms held where r²SCAN+rVV10 left them after a search in PBEsol, and corrected for its size", "program": "VASP 6.6.1, with our DFT code for the band gap and the permittivities, and pydefect 0.10.1 for the correction", "known_error": "Seven anion vacancies' levels were 0.2 eV from measured ones on average."}, "notes": ["Charges from +3 to −1 were calculated, in a supercell of 144 atoms whose images lie 9.6 Å apart. There, at one mean-value k-point, away from Γ, VASP relaxed 14 defect structures with PBEsol, and then, with r²SCAN+rVV10, the best at each charge that the defect held. A relaxation stops, often at its first step in the second functional, once it is predicted to gain under 4 meV more in the first or 8 meV in the second, and that gain is counted. One that runs out of steps may have up to 50 meV left. The size correction (after Kumagai and Oba) uses a static permittivity of 3.0 to 4.2 by axis.", "Only the nearest neighbours are listed, so longer bonds may be left out.", "In our tests on nine oxides of Zn, Cd or main-group metals, DD-RSH-CAM's gap was always wider than the measured one, by 0.7 eV on average. So this gap may be too wide, and levels may lie nearer one edge or both than is given.", "The remaining notes are on the crystal's structure and ground state.", "In a crystal of molecules, the gap in r²SCAN+rVV10 was typically 35 to 45% narrower than by G₀W₀ in our tests."], "caution": "Some of these results are doubtful; see the notes after them.", "structure": {"cell": {"a": 10.365, "b": 4.792, "c": 17.428, "beta": 121.24}, "sites": [["C", "4e", 0.0127, 0.2657, 0.424], ["C", "4e", 0.0526, 0.0513, 0.4866], ["C", "4e", 0.069, 0.5803, 0.3338], ["C", "4e", 0.1128, 0.1434, 0.8987], ["C", "4e", 0.1974, 0.5666, 0.0228], ["C", "4e", 0.256, 0.2344, 0.4349], ["C", "4e", 0.2976, 0.0211, 0.498], ["C", "4e", 0.3082, -0.0113, 0.8496], ["C", "4e", 0.3981, 0.5942, 0.3067], ["H", "4e", 0.0963, 0.6328, 0.6074], ["H", "4e", 0.2331, 0.7328, 0.0715], ["H", "4e", 0.4079, 0.5756, 0.0268], ["O", "4e", 0.0476, 0.2072, 0.2032], ["O", "4e", 0.1799, 0.6586, 0.3147], ["N", "4e", 0.3535, 0.1842, 0.9071], ["F", "4e", 0.3348, 0.0179, 0.7242], ["F", "4e", 0.4004, 0.629, 0.7978], ["F", "4e", 0.4601, 0.4977, 0.6452]], "relaxed_in": "r²SCAN+rVV10", "starting_structure": "a measured one from the Crystallography Open Database"}, "values": {"host_band_gap_eV": 4.78, "stable_charges": [1, 0, -1], "transition_levels": [{"charges": "+1/0", "above_valence_band_eV": 0.83, "below_conduction_band_eV": 3.95}, {"charges": "0/-1", "above_valence_band_eV": 3.63, "below_conduction_band_eV": 1.15}]}, "ground_state": {"method": "r²SCAN+rVV10", "program": "our DFT code", "energy_above_hull_meV_per_atom": 259, "magnetic_order": "none"}, "notes_on_the_results": {"notes": ["VASP then ran DD-RSH-CAM on three of the defect's structures and on the perfect cell, with the atoms held. Those are the states that were stable in r²SCAN or might become so, and the hybrid hasn't tested any other charge. The valence-band top is the perfect cell's highest level, moved by r²SCAN's step from its k-point to the true top, and the gap of 4.8 eV is DD-RSH-CAM's by our DFT code. DD-RSH-CAM's share of exact exchange falls from 100% at short range to 33% at long range, which is the inverse of the crystal's electronic permittivity, and is half way between at 0.4 Å.", "As the Fermi level rises through the gap, the defect's charge goes from +1 to 0, then −1. (+1/0) lies 0.83 eV above the valence-band top and 3.95 eV below the conduction-band bottom. (0/−1) lies 3.63 eV above the valence-band top and 1.15 eV below the conduction-band bottom.", "Counting from the valence-band top, the study from r²SCAN+rVV10's energies, in HSE06's gap of 3.4 eV, has (+1/0) at 0.26 eV; (0/−1) at 2.56 eV. That puts (+1/0) 3.13 eV and (0/−1) 0.83 eV below HSE06's conduction-band bottom.", "At a charge of +1, one F atom nearby moves 1.2 Å towards the site, and then has 1 C at 1.35 Å, while 2 other F atoms move 0.8 Å towards the site, and two C have formed a bond of 1.41 Å. At a charge of 0, with one unpaired electron, one F atom nearby moves 1.2 Å towards the site, and then has 1 C at 1.36 Å, while 2 other F atoms move 0.7 Å towards the site, and two C have formed a bond of 1.42 Å. At a charge of −1, one F atom nearby moves 1.1 Å towards the site, and then has 1 C at 1.36 Å, while 2 other F atoms move 0.7 Å towards the site, and two C have formed a bond of 1.39 Å.", "At a charge of +1, DD-RSH-CAM leaves a force of 1.1 eV/Å, net of any in the perfect cell, on an atom, so that state might gain up to some tenths of an eV by relaxing.", "The remaining notes are on the crystal's structure and ground state.", "Its volume ends 8% smaller than in the measured structure from which it began. The calculation leaves out thermal and zero-point expansion."]}, "run_times": {"this_property": ["Our DFT code, r²SCAN DFPT permittivity and Born charges with their ground state (72 atoms, 24 k-points, further k-points of its own for the field's response): 29 s on 16 vCPUs (AMD EPYC).", "Our DFT code, RPA@r²SCAN dielectric matrix at one q-point with its ground state (72 atoms, 2 k-points, 3,088 empty bands, 100 eV screening cutoff): 6.0 min on 16 vCPUs (AMD EPYC).", "Our DFT code, DD-RSH-CAM single point (72 atoms, 18 k-points): 6.9 min on 32 vCPUs (Intel Xeon).", "Our DFT code, DD-RSH-CAM's screened stand-in single point with band energies (72 atoms, 18 k-points, bands at 3 k-points): 9.7 min on 32 vCPUs (Intel Xeon).", "Our DFT code, r²SCAN single point, 2 runs (72 atoms): 10 s (16 k-points) and 55 s (48 k-points) on 16 vCPUs.", "Our DFT code, r²SCAN single point with band energies, 4 runs (72 atoms): from 10 s (30 k-points, bands at 4 k-points) to 24 s (16 k-points, bands at 42 k-points) on 16 vCPUs (AMD EPYC), summing to 59 s.", "Our DFT code, HSE06 single point with band energies (72 atoms, 18 k-points, bands at 3 k-points): 6.7 min on 32 vCPUs (Intel Xeon).", "Our DFT code, r²SCAN DFPT Γ-point phonons, permittivity and Born charges with their ground state (72 atoms, 24 k-points, further k-points of its own for the field's response): 10 min on 16 vCPUs (Intel Xeon).", "pydefect, finite-size charge corrections, 15 runs: 2 to 3 s each on 4 vCPUs (Intel Xeon), summing to 35 s.", "Its runs, timed or not, include those on the perfect crystal, and the semilocal search for the defect's structures."]}}